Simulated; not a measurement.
{"formula": "K3Na3VBr8", "space_group": "R-3m", "property": "magnetic ordering temperature, exchange couplings and magnons", "method": {"name": "r²SCAN+U+rVV10 (U = 1 eV on V) fit to collinear orders' energies, with a classical Monte Carlo", "program": "The DFT code and UppASD 6.0.2", "known_error": "On oxides and fluorides with a U it was mostly too low, and came within a quarter of the measured ordering temperature for 7 of 9 in our first test but only 1 of 11 in a second, where it gave 0.1 to 2 times the measured one, and it was far too high for a ferromagnetic iodide."}, "notes": ["These values belong to the calculated collinear order, which may well not be the real one, and another order would have others.", "The couplings are from the energies of collinear orders, with the relaxed crystal held. 6 runs were made, in cells of up to 30 atoms. The k-meshes have 12 to 16 points.", "The model leaves out anisotropy, which can hold a collinear order against a small gain.", "The Curie–Weiss temperature is much rougher than an ordering temperature, and can have the wrong sign where couplings compete.", "A coupling's neighbours are the number of such pairs that an atom of its first site has, on average.", "With the same couplings, quantum spins S would have mean-field and Curie–Weiss temperatures (S + 1)/S times as large as these classical ones.", "With a U the couplings and magnons may still be too strong. Classical spins order too low, which can hide that in the temperature.", "The remaining notes are on the crystal's structure and ground state.", "In our tests on five chlorides and bromides, the gap in r²SCAN with a U was up to 1.5 eV too narrow.", "r²SCAN+U+rVV10 can choose the wrong magnetic order, or give one to a crystal that really has none."], "caution": "Some of these results are doubtful; see the notes after them.", "values": {"curie_temperature_K": null, "mean_field_temperature_K": null, "curie_weiss_temperature_K": -0.8, "model_keeps_the_order": false, "magnon_bandwidth_meV": null, "mean_spins_with_what_they_induce_μB": {"V": 3.0}, "chief_couplings": [{"pair": "V–V", "distance_Å": 8.49, "neighbours": 6, "J_meV": -0.03}, {"pair": "V–V", "distance_Å": 8.89, "neighbours": 6, "J_meV": -0.01}]}, "structure": {"cell": {"a": 8.487, "c": 22.265}, "sites": [["K", "9d", 0.5, 0, 0.5], ["Na", "9e", 0.5, 0, 0], ["V", "3a", 0, 0, 0], ["Br", "6c", 0, 0, 0.2595], ["Br", "18h", 0.1524, 0.8476, 0.0679]], "relaxed_in": "r²SCAN+U+rVV10 (U = 1 eV on V)", "starting_structure": "a calculated one from the Alexandria database"}, "ground_state": {"method": "r²SCAN+U+rVV10", "program": "dft", "energy_above_hull_meV_per_atom": 27, "magnetic_order": "ferromagnetic", "kind_of_order_is_decided_in_this_method": false}, "notes_on_the_results": {"notes": ["They are fitted to E = −Σ J e·e over pairs of unit vectors, so a positive J favours parallel spins. There are 2 couplings, out to 8.9 Å, which take in those of longer bonds. The fit misses the energies by 0.00 meV per spin, where those energies span 0.14 meV per spin. One of the orders lies 0.14 meV per spin below the calculated order.", "All of one atom's couplings add up to: V −0.21 meV.", "Cooled in UppASD, the model ends in a spiral or canted state, 0.14 meV per spin below this order. In that state the V–V pairs at 8.49 Å that are parallel in this order have a mean cosine of −0.48, and the V–V pairs at 8.89 Å that are parallel in this order have a mean cosine of −0.11.", "In a classical Monte Carlo (UppASD) the cooled state orders at 0.11 K, against 0.31 K in mean field. Since that state isn't the collinear order that was calculated, neither of its temperatures is given as a value. In one direction its order has next to no stiffness, since its layers or chains are hardly coupled or since couplings cancel, and a lone layer or chain of such spins never quite orders. So the Monte Carlo's figure is only an estimate: the temperature at which the order spreads across the finite sample that was simulated, or across one of its layers. Whether and where the real crystal orders would depend on its anisotropy and on quantum fluctuations, which are left out.", "The remaining notes are on the crystal's structure and ground state.", "The magnetic order is undecided, since the lowest states are too close to rank with confidence. The spins lie 8.5 Å or more apart and hardly couple, so they would be paramagnetic at all but the lowest temperatures.", "The gap depends on the order: in r²SCAN+U+rVV10 and on the same k-points, another state, with opposed spins and no net moment, has a gap that is 0.08 eV wider."]}, "run_times": {"this_property": ["r²SCAN+U+rVV10 single point, 6 runs (30 atoms, spin-polarised): from 13 s (12 k-points) to 28 s (15 k-points) on 16 vCPUs (Intel Xeon), summing to 1.9 min.", "UppASD, classical Heisenberg Monte Carlo temperature scan with the model's ground state (1 spin and 6 couplings per cell, supercells of some thousands of spins): 35 s on 16 vCPUs (AMD EPYC).", "Together these used 40 vCPU-minutes."]}}